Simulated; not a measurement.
{"formula": "Cs3WCl2F6", "space_group": "C2/m", "property": "magnetic ground state among collinear orders", "method": {"name": "r²SCAN+U (U = 3 eV on W)", "program": "dft", "known_error": "On oxides and halides with a U in our tests, it told rightly whether a magnet has a net moment or is an antiferromagnet in 158 of 184, missed measured ordered moments by 0.3 μB on average, and gave an order to 10 of 11 that really have none. Its competing phases and elements may have used any of our builds. Put on one zero, their energies agreed within 0.13 meV per atom in nine of ten, but about one magnetic run in fifty ended in another state."}, "notes": ["The moments are spins alone, and a site's is that within a sphere whose radius is about 0.4 of its atom's shortest bond. That holds only a third to three quarters of a 4d or 5d ion's spin.", "The values with spin–orbit coupling rest on a further run, with no atom moved and the spins started along c. All the others leave it out.", "The gap in r²SCAN+U may be too narrow, but a U on Mo or W can also open a gap in a crystal that is really a metal.", "The magnetic orders were compared without spin–orbit coupling, which is strong on W, and can change which is lowest.", "A U can give moments to a compound with one d electron that really has none, as it does the metal SrVO₃, and VO₂, whose ions really pair."], "caution": "Some of these results are doubtful; see the notes after them.", "structure": {"cell": {"a": 16.821, "b": 8.341, "c": 5.092, "beta": 90.69}, "sites": [["Cs", "2a", 0, 0, 0], ["Cs", "4f", 0.25, 0.25, 0.5], ["W", "2d", 0, 0.5, 0.5], ["Cl", "4i", 0.1956, 0, 0.9935], ["F", "4i", 0.3939, 0, 0.364], ["F", "8j", 0.035, 0.3316, 0.2772]], "relaxed_in": "r²SCAN+U (U = 3 eV on W)", "starting_structure": "a calculated one from the Alexandria database"}, "values": {"magnetic_order": "ferromagnetic", "kind_of_order_is_decided_in_this_method": false, "net_moment_μB_per_formula_unit": 1.0, "magnetisation_T": 0.033, "site_moments_μB": {"W": 0.44}, "with_spin_orbit": {"sizes_of_spin_moments_μB": {"W": 0.41}, "net_spin_moment_μB_per_formula_unit": 0.92}, "without_it_on_the_same_k_points": {"sizes_of_spin_moments_μB": {"W": 0.44}, "net_spin_moment_μB_per_formula_unit": 1.0}}, "ground_state": {"method": "r²SCAN+U", "program": "dft", "energy_above_hull_meV_per_atom": 52}, "notes_on_the_results": {"notes": ["The lowest orders that were compared lie within 1 meV per magnetic atom of each other, so in this method the crystal would order only below about 10 K, if at all, unless other pairs of spins couple more strongly.", "The magnetic order is undecided, since the lowest states are too close to rank with confidence. One of them has opposed spins and no net moment, and the values are for another.", "This is the lowest state found from seven collinear starts. With the full k-points, and relaxed only where that promised a gain, the best other state, in which the share of W–W pairs that are opposed is all at 5.09 Å, none at 8.34 Å and none at 9.39 Å, lies within 0.1 meV per W of it.", "The electrons with a U may settle in several states, and this is the lowest that a search found in this cell."]}}